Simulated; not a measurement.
{"formula": "Ti3CP", "space_group": "Cmcm", "property": "orbital make-up of the electronic states", "method": {"name": "r²SCAN, with Löwdin's projections of the states", "program": "our DFT code", "known_error": "In our tests on 61 crystals, our DFT code and VASP agreed within 0.05 eV on a centre and 1 point on a share nine times in ten, but another choice of orbitals often changes a share by 10 to 60% of itself, and typically moves a centre by 0.1 eV, or by 0.3 for an early metal's d and 0.7 for a metal's p."}, "notes": ["Our DFT code projects the states on free atoms' orbitals, made orthogonal by Löwdin's method, and our own script averages over energy, so counts and shares are approximate.", "A shell's centre is the mean energy of the middle 80% of its filled states, over all its element's atoms, and its marks are the means around their 10% and 90% points. Its count includes its share of the bonds, so a formally empty shell has one too.", "Energies are from the Fermi level, and states are counted down to −17 eV. A shell may have gaps between its marks, so its centre is a mean and needn't be a level. Weight in a distant band can pull a mark far out, and the centre too.", "Densities of states are of both spins, and are converged to about 5%, except beside narrow peaks and in dips. Those at the Fermi level are averaged over about 0.1 eV, so beside a steep edge they take in its tail.", "The rest of the states lies in shells that aren't named, such as most elements' outer s, or in no orbital, as between the atoms. Most metals' empty p shells aren't projected on, so their neighbours' counts and shares take in part of that weight."], "structure": {"cell": {"a": 3.226, "b": 10.109, "c": 7.995}, "sites": [["Ti", "4c", 0, 0.0609, 0.25], ["Ti", "8f", 0, 0.3674, 0.0551], ["C", "4a", 0, 0, 0], ["P", "4c", 0, 0.7469, 0.25]], "relaxed_in": "r²SCAN", "starting_structure": "a calculated one from the Alexandria database"}, "values": {"filled_shells": {"Ti 3d": {"electrons_per_atom": 2.9, "centre_eV": -2.2, "lower_mark_eV": -6.4, "upper_mark_eV": -0.4}, "C 2p": {"electrons_per_atom": 3.4, "centre_eV": -3.41, "lower_mark_eV": -5.1, "upper_mark_eV": -2.3}, "P 3p": {"electrons_per_atom": 3.9, "centre_eV": -4.15, "lower_mark_eV": -5.7, "upper_mark_eV": -2.2}}, "states_at_the_fermi_level_per_eV_per_atom": 0.45, "mean_states_per_eV_per_atom_in_ranges_from_the_fermi_level": {"−1.5 to 0 eV": 0.67, "−0.3 to 0 eV": 0.56, "0 to 0.3 eV": 0.36, "0 to 1.5 eV": 0.53}, "shares_at_the_fermi_level_percent": {"Ti 3d": 89, "C 2p": 3, "P 3p": 2, "the rest": 6}, "states_at_the_fermi_level_per_eV_per_atom_of_its_element": {"Ti 3d": 0.67, "C 2p": 0.057, "P 3p": 0.046}}, "ground_state": {"method": "r²SCAN", "program": "our DFT code", "energy_above_hull_meV_per_atom": 0, "magnetic_order": "none"}, "notes_on_the_results": {"notes": ["Within 1.5 eV of the Fermi level the density of states, per eV and atom and averaged over about 0.1 eV, is highest (1.01) at −1.25 eV. It stays above half of that from −1.38 to −0.08 eV. Within 1.5 eV of the Fermi level it is lowest (0.14) at the lower end of that range."]}, "run_times": {"this_property": ["Our DFT code, r²SCAN single point with density of states (10 atoms, 720 k-points, 3,969-point k-mesh for the density of states): 28 s on 16 vCPUs (AMD EPYC)."]}}